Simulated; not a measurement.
{"formula": "La2GaSn2", "space_group": "C2/m", "property": "relaxed structure and formation energy", "method": {"name": "r²SCAN", "program": "dft", "known_error": "On alloys and other crystals with few anions or none in our tests, it missed measured formation enthalpies by 0.05 eV per atom and volumes by 1.5% on average. Its competing phases and elements may have used any of our builds. Put on one zero, their energies agreed within 0.13 meV per atom in nine of ten, but about one magnetic run in fifty ended in another state."}, "notes": ["A learned potential took the relaxation's first steps, and DFT finished it. No distortion of lower symmetry was looked for, except any that an order of spins or orbitals brings, so the crystal may be unstable against one.", "The values with spin–orbit coupling rest on a further run, with no atom moved. All the others leave it out.", "The hull is built from a list of measured and predicted phases of these elements, in the same method. Most of those were relaxed by a learned potential and then loosely by DFT, which in a few left the potential's cell as it was.", "The states at the Fermi level are averaged over about 0.1 eV.", "A label such as La1 counts that element's sites, in the structure's order.", "The formation energy is relative to double hcp La, α-Ga and grey Sn.", "Our list of phases has no other structure of this formula, so none was compared.", "r²SCAN puts grey tin, the reference for Sn, about 0.1 eV per atom too far below white tin, the metal (against the real difference in Mehl et al., arXiv:2010.07168). So a metal's formation energy can be about 0.1 eV too high for each Sn atom, as our fit to measured intermetallics also finds, with a wide scatter. That changes its energy above the hull only where elemental Sn is a competing phase."], "values": {"formation_energy_eV_per_atom": -0.826, "energy_above_hull_meV_per_atom": 28, "cohesive_energy_eV_per_atom": 4.27, "band_gap_eV": 0.0, "states_at_fermi_level_per_eV_per_atom": 0.17, "unenhanced_sommerfeld_coefficient_mJ_per_K2_per_mol_of_atoms": 0.4, "density_g_per_cm3": 6.61, "volume_Å3_per_atom": 29.38, "magnetic_order": "none", "formation_energy_with_spin_orbit_eV_per_atom": -0.829, "band_gap_with_spin_orbit_eV": 0.0, "states_at_fermi_level_with_spin_orbit_per_eV_per_atom": 0.17, "dimensions_of_bonding": 3, "is_polar": false, "nearest_neighbours_Å": {"Ga–Sn": 2.72, "La–Ga": 3.09}, "neighbours": {"La1": "2 Ga at 3.09 Å, 6 Sn (1 at 3.31, 2 at 3.37 and 3 at 3.58 Å) and 1 La at 3.64 Å", "La2": "1 Ga at 3.13 Å and 7 Sn at 3.27 to 3.74 Å", "Ga": "3 Sn (1 at 2.72 and 2 at 2.74 Å) and 3 La (2 at 3.09 and 1 at 3.13 Å)", "Sn1": "2 Ga at 2.74 Å, 1 Sn at 2.86 Å and 6 La at 3.27 to 3.74 Å", "Sn2": "1 Ga at 2.72 Å and 7 La (3 at 3.31, 2 at 3.37 and 2 at 3.58 Å)"}, "lowest_mixture_of_other_formulas": [{"formula": "LaGaSn", "space_group": "P3m1", "share_of_atoms": 0.6, "formation_energy_eV_per_atom": -0.811, "structure_is_from": "Alexandria"}, {"formula": "LaSn", "space_group": "Cmcm", "share_of_atoms": 0.4, "formation_energy_eV_per_atom": -0.919, "structure_is_from": "the Materials Project"}], "energy_above_that_mixture_meV_per_atom": 28}, "structure": {"cell": {"a": 12.052, "b": 4.524, "c": 11.744, "beta": 113.44}, "sites": [["La", "4i", 0.0885, 0, 0.4055], ["La", "4i", 0.302, 0, 0.8497], ["Ga", "4i", 0.471, 0, 0.2167], ["Sn", "4i", 0.0689, 0, 0.9252], ["Sn", "4i", 0.3446, 0, 0.3635]], "relaxed_in": "r²SCAN", "before_relaxation": {"source": "a calculated one from the Alexandria database", "space_group": "C2/m", "cell": {"a": 11.973, "b": 4.593, "c": 11.854, "beta": 116.26}, "sites": [["La", "4i", 0.0933, 0, 0.4065], ["La", "4i", 0.3005, 0, 0.8481], ["Ga", "4i", 0.4733, 0, 0.2176], ["Sn", "4i", 0.0688, 0, 0.9253], ["Sn", "4i", 0.3521, 0, 0.3695]]}}, "notes_on_the_results": {"notes": ["No lower state came from starting with parallel or opposed spins.", "It has no gap, as the valence and conduction bands overlap, by at least 0.32 eV.", "With spin–orbit coupling it has no gap, as the valence and conduction bands overlap by at least 0.29 eV. Without it there is none, as they overlap by at least 0.32 eV. The two overlaps come from different k-points, so a change in them needn't all be the coupling's."]}, "run_times": {"relaxation_and_ground_state": ["The learned potential PET-MAD, first guess at the structure, which DFT may not use (10 atoms): 12 s on 4 vCPUs (AMD EPYC).", "r²SCAN single point, 5 runs (10 atoms): from 16 s (128 k-points, light settings) to 24 s (40 k-points, spin-polarised) on 4 vCPUs (AMD EPYC), summing to 93 s.", "r²SCAN single point, 9 runs: from 11 s (10 atoms, 135 k-points, spin-polarised, light settings) to 29 s (20 atoms, 72 k-points, spin-polarised, light settings) on 16 vCPUs (AMD EPYC), summing to 2.5 min.", "r²SCAN relaxation (10 atoms, 128 k-points, 7 steps): 16 s on 16 vCPUs (AMD EPYC).", "r²SCAN single point with band energies, 3 runs (10 atoms, 180 k-points): from 14 s (bands at 55 k-points) to 20 s (bands at 58 k-points) on 16 vCPUs (AMD EPYC), summing to 54 s.", "r²SCAN single point with density of states (10 atoms, 100 k-points, 800-point k-mesh for the density of states): 19 s on 16 vCPUs (AMD EPYC).", "r²SCAN+SOC single point with density of states (10 atoms, 100 k-points, 800-point k-mesh for the density of states): 72 s on 16 vCPUs (AMD EPYC).", "r²SCAN+SOC single point with band energies (10 atoms, 100 k-points, bands at 14 k-points): 27 s on 16 vCPUs (AMD EPYC).", "Together these used 96 vCPU-minutes."]}}